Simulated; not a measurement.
{"formula": "VW4O12", "space_group": "Fmmm", "property": "Bader charges", "method": {"name": "r²SCAN+U (U = 1 eV on V and 3 eV on W), with Bader's analysis of the density", "program": "our DFT code", "known_error": "In our tests on over 100 crystals, our DFT code's and VASP's mean charges of an element differed by 0.01 e in the median, and by about 0.3 e at most, in perchlorates, where our DFT code's match a calculation with all the electrons."}, "notes": ["Sites are numbered by element in the order of the structure's list, and are given only where an element's atoms differ by 0.05 e or more.", "A Bader charge is not an oxidation state: in a salt it's usually smaller, and in an alloy it also counts how the atoms share the space.", "Our own script averages the atoms' charges, and gives any maximum of the density on a bond between two like atoms of a non-metal or metalloid to those atoms.", "Electrons between the atoms, as in an electride, count as an atom's unless the density has a maximum there.", "The values leave out spin–orbit coupling.", "The remaining notes are on the crystal's structure and ground state.", "The magnetic orders were compared without spin–orbit coupling, which is strong on W, and can change which is lowest.", "r²SCAN+U can choose the wrong magnetic order, or give one to a crystal that really has none.", "With a U, an order of the d orbitals can distort a crystal far more than it really does."], "caution": "The crystal's structure or ground state is in some doubt; see the notes after the results.", "values": {"mean_charges_e": {"V": 1.92, "W": 3.02, "O": -1.17}, "charges_of_unlike_sites_e": {"W1": 2.85, "W2": 3.18, "O1": -1.11, "O2": -1.12, "O3": -1.19}, "mean_basin_volumes_Å3": {"V": 8.6, "W": 9.6, "O": 13.2}}, "structure": {"cell": {"a": 7.252, "b": 10.361, "c": 11.047}, "sites": [["V", "4a", 0, 0, 0], ["W", "8d", 0.25, 0, 0.25], ["W", "8e", 0.25, 0.25, 0], ["O", "8h", 0, 0.3063, 0], ["O", "8i", 0, 0, 0.2993], ["O", "32p", 0.1804, 0.1213, 0.1158]], "relaxed_in": "r²SCAN+U (U = 1 eV on V and 3 eV on W)", "starting_structure": "a calculated one from the Alexandria database"}, "ground_state": {"method": "r²SCAN+U", "program": "our DFT code", "energy_above_hull_meV_per_atom": 98, "magnetic_order": "antiferromagnetic", "kind_of_order_is_decided_in_this_method": false}, "notes_on_the_results": {"notes": ["The remaining notes are on the crystal's structure and ground state.", "The crystal's relaxation began in space group I4/mmm with 17 atoms in the primitive cell, and didn't keep that symmetry.", "The magnetic order is undecided, since the lowest states are too close to rank with confidence.", "The crystal comes out as a metal with its U, which suits insulators: a U favours moments, and an order of charges or orbitals that would open a gap can be missed."]}, "run_times": {"this_property": ["Our DFT code, r²SCAN+U single point with Bader charges (34 atoms, 240 k-points, spin-polarised): 84 s on 16 vCPUs (AMD EPYC)."]}}